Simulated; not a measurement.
{"formula": "HfCo", "space_group": "Pm-3m", "property": "magnetic ground state among collinear orders", "method": {"name": "r²SCAN", "program": "dft", "known_error": "On metals of V to Ni other than oxides and halides in our tests, it told rightly whether a magnet has a net moment or is an antiferromagnet in 82 of 96, made strong magnets' net moments 14% too large on average, and gave moments to 13 of 22 that have no magnetic order."}, "notes": ["The moments are spins alone, and a site's is that within a sphere whose radius is about 0.4 of its atom's shortest bond.", "The values with spin–orbit coupling rest on a further run, with no atom moved and the spins started along c. All the others leave it out.", "The polarisation is averaged over about 0.1 eV.", "Moments that are too large can reverse the polarisation's sign, as they do in iron.", "In our tests r²SCAN made most magnetic metals' net moments too large, a few by over half. A weak moment can be several times too large, and even a large one may not be real."], "caution": "Some of these results are doubtful; see the notes after them.", "values": {"magnetic_order": "ferromagnetic", "kind_of_order_is_decided_in_this_method": true, "net_moment_μB_per_formula_unit": 0.97, "magnetisation_T": 0.35, "site_moments_μB": {"Hf": -0.18, "Co": 1.44}, "spin_polarisation_at_fermi_level_percent": 63, "with_spin_orbit": {"sizes_of_spin_moments_μB": {"Hf": 0.18, "Co": 1.44}, "net_spin_moment_μB_per_formula_unit": 0.98}, "without_it_on_the_same_k_points": {"sizes_of_spin_moments_μB": {"Hf": 0.18, "Co": 1.44}, "net_spin_moment_μB_per_formula_unit": 0.97}, "list_of_orders": [{"order": "parallel spins", "energy_meV_per_magnetic_atom": 0}, {"order": "spins opposed in 1/6 of the Co–Co pairs at 3.17 Å", "energy_meV_per_magnetic_atom": 40}, {"order": "spins opposed in 1/3 of the Co–Co pairs at 3.17 Å", "energy_meV_per_magnetic_atom": 105}, {"order": "spins opposed in half of the Co–Co pairs at 3.17 Å", "energy_meV_per_magnetic_atom": 142}, {"order": "spins opposed in all of the Co–Co pairs at 3.17 Å", "energy_meV_per_magnetic_atom": 169}]}, "structure": {"cell": {"a": 3.169}, "sites": [["Hf", "1a", 0, 0, 0], ["Co", "1b", 0.5, 0.5, 0.5]], "relaxed_in": "r²SCAN", "starting_structure": "a measured one from the Crystallography Open Database"}, "ground_state": {"method": "r²SCAN", "program": "dft", "energy_above_hull_meV_per_atom": 0}, "notes_on_the_results": {"notes": ["By their coarse meshes of k-points, the list's energies can be several meV off.", "This is the lowest state found from seven collinear starts. The list's distances and energies, per Co, are from rougher runs with fewer k-points, on the structure relaxed from parallel spins. With the two compared states relaxed and with the full k-points, the best other state lies 34 meV per Co higher. The best other state turns over less often than the simplest orders do, as with two layers up and two down. Against parallel spins, one of the simplest lies at +105 meV per Co with the full k-points, and any that had only a rougher run may lie lower. The list leaves out further states, from +146 up."]}}